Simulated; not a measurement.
{"film": "amorphous InGaZnO₄ of low density (5.53 g/cm³)", "defect": "one added H", "method": "Plane-wave PAW DFT in VASP 6.6.1, with the potentials In_d, Ga_d_GW, Zn, O and H, at 450 eV, in a periodic amorphous cell of about 72 metal atoms, made self-consistent at the one k-point (¼, ¼, ¼). Each run begins with a rough one in PBEsol, which in a charged cell gives a BRMIX warning, as it starts from neutral atoms. Every run is a single point at a structure that r²SCAN relaxed in our DFT code, in a cell that a learned potential had quenched. A defect's structure is a minimum from a search about one site. It needn't be the lowest there, nor its charge the stable one. The cell has one defect for about 100 O, and a uniform background cancels any charge. Its O are matched to the perfect film's by the least movement, which also names any vacant site, and a distance from the defect is from the nearest of that site and its H. r²SCAN and LAK are meta-GGAs, and HSE06 is a screened hybrid. A quadrupole coupling, as NMR sees it, is C_Q = eQV_zz/h, where V_zz is the largest principal value in size of the electric field gradient at the nucleus, with the atoms at rest and no spin. η is that tensor's asymmetry, from 0 to 1, and near 1 the sign of C_Q means little. Q is 2.85783 for ²H, −25.58 for ¹⁷O, 772 for ¹¹⁵In, 107 for ⁷¹Ga and 122 for ⁶⁷Zn, in mb (Pyykkö, Mol. Phys. 116, 1328, 2018), the last good to 8%. The cores are frozen, so their polarisation is left out. The atoms described are any H, any hydroxyl's O, the nearest metal to any H on metal and, where electrons are trapped, the nearby metal or pair of metals whose spheres gain most s electrons in r²SCAN. Beside an H, those must also match the metals that hold the electrons in our DFT code. If that leaves no O or no metal, the most changed one is added, which is that within 4 Å whose 1s level the defect moves most, up or down. In, Ga and Zn count as bonded to O within 2.65, 2.35 and 2.5 Å, and to H within 2.45, 2.2 and 2.25, and H to O within 1.3.", "film's_making": "The film is modelled by 8 cubic, periodic and stoichiometric cells of 168 atoms, with no surface and no hydrogen of their own. A learned potential cooled each from a melt, at 10 K/ps from 1,900 to 700 K, in a swollen box that it then released, which left it less dense, with wider voids. r²SCAN relaxed the cells to zero pressure, though a cube keeps a shear stress of about 1 GPa, and aged them: it put a vacancy (neutral, and +2) or a proton at each O, or a hydride beside each metal atom, relaxed, undid that and relaxed again, and kept any form that was over 0.04 eV lower with no O–O or metal–metal bond. A wider search can still find lower ones. A sputtered or ALD film isn't made so, and its structure may differ.", "known_errors": "Against PySCF's r²SCAN with all electrons in 11 small molecules, the gradients at In, Ga and Zn were on average 10 to 12% too small with the usual potentials, and 2 to 4% with semicore ones, which free the next s and p shells. With either they were about 4% too small at O, and 3% too large at H. In four cells of amorphous InGaZnO₄, semicore potentials raised In's by 10%, Ga's by 9% and Zn's by 4%. No value here is corrected for that. In five defects' cells with the usual potentials, a cutoff of 600 eV or four k-points moved an element's in r²SCAN by under 1% on average. No larger cell was tried, and no second code has repeated a film.", "lab_check": "Against seven measured couplings of Zn, Ga and O in crystalline oxides and hydroxides, r²SCAN's median miss was 20%, which misses our bar of 15%, LAK's 20% and HSE06's 18%. r²SCAN's were 20 to 26% too small at three Ga, 43% at the one Zn, and up to 17% too large at three O. With semicore potentials, which we tried afterwards, its median miss was 18%. We found none at In or H, or in a film.", "series": "Quadrupole couplings: added H atoms in amorphous InGaZnO₄ of low density (5.53 g/cm³)", "cell": {"name": "cell 6, site 164", "atoms_with_no_defect": "In24 Ga24 Zn24 O96", "side_Å": 13.27, "film's_density_g/cm³": 5.53}, "charge": "−1", "hydrogen_is": "a hydroxyl", "atoms_within_4_Å_of_the_defect_or_described_below,_by_their_numbers_in_this_cell,_xyz_in_Å": "H 168: 0.00 0.00 0.00; O 89: -0.21 0.49 -0.82; O 81: 0.46 -1.15 1.21; Ga 43: 0.28 -0.66 -2.50; Ga 39: 1.58 -0.09 2.23; Zn 56: -2.54 0.15 1.09; O 154: 0.95 -2.16 -1.64; In 8: 2.26 -1.82 -0.10; O 118: -1.82 2.01 1.18; In 17: 1.10 2.21 -1.67; Ga 44: -0.75 -2.58 1.33; O 116: 2.92 -0.05 0.87; O 87: 1.81 0.42 -2.51; In 7: -2.28 1.52 -1.74; O 137: -2.26 -1.54 1.85; O 112: 0.95 1.57 2.75; O 164: -1.42 -0.04 -3.01; O 113: -3.33 -0.18 -0.80; O 129: -0.83 3.02 -1.66; Zn 66: -0.85 3.65 0.11; O 130: 1.97 3.29 -0.08; In 15: -0.50 -3.67 -1.04", "about_this_form": ["Its H is bonded as at charge +1, and metals nearby trap the two further electrons. Except in Ga-rich films with no In, such forms nearly always lie over their site's form at +1 in HSE06, even with the Fermi level at the conduction edge.", "The film doesn't go back once this defect is undone, so its changes include a lasting rearrangement."], "nuclei": [{"nucleus": "²H of atom 168", "is": "a hydroxyl's H", "neighbours_(and_how_many_O_each_metal_has)": "nearest O at 0.982 and 1.74 Å; its O has Ga at 2.09 Å (5 O), In at 2.32 Å (5 O), In at 2.49 Å (6 O)", "C_Q_MHz": {"r²SCAN": 0.238, "LAK": 0.237, "HSE06": 0.239}, "η": {"r²SCAN": 0.02, "LAK": 0.02, "HSE06": 0.02}}, {"nucleus": "¹⁷O of atom 89", "is": "a hydroxyl's O", "neighbours_(and_how_many_O_each_metal_has)": "Ga at 2.09 Å (5 O), In at 2.32 Å (5 O), In at 2.49 Å (6 O); H at 0.982 Å", "from_the_defect_Å": 0.98, "in_the_perfect_film": "Ga at 1.80 Å (4 O), In at 2.00 Å (5 O)", "moved_from_there_Å": 3.9, "in_the_perfect_film_in_r²SCAN": {"C_Q_MHz": 4.85, "η": 0.25}, "C_Q_MHz": {"r²SCAN": -5.23, "LAK": -5.42, "HSE06": -5.34}, "η": {"r²SCAN": 0.14, "LAK": 0.15, "HSE06": 0.12}}, {"nucleus": "¹¹⁵In of atom 15", "is": "a metal with a share of the trapped electrons", "neighbours": "O at 2.17, 2.18, 2.18 and 2.24 Å; nearest metal Ga at 2.62 Å", "from_the_defect_Å": 3.84, "in_the_perfect_film": "O at 2.00, 2.12, 2.13, 2.14 and 2.15 Å; nearest metal Ga at 3.13 Å", "moved_from_there_Å": 0.39, "s_electrons_gained_in_r²SCAN": 0.1, "in_the_perfect_film_in_r²SCAN": {"C_Q_MHz": 173, "η": 0.61}, "C_Q_MHz": {"r²SCAN": 242, "LAK": -249, "HSE06": -256}, "η": {"r²SCAN": 0.97, "LAK": 0.96, "HSE06": 0.98}}, {"nucleus": "⁷¹Ga of atom 44", "is": "a metal with a share of the trapped electrons", "neighbours": "O at 1.88, 1.91 and 1.93 Å; nearest metal In at 2.62 Å", "from_the_defect_Å": 3.0, "in_the_perfect_film": "O at 1.80, 1.83, 1.90 and 1.93 Å; nearest metal Ga at 2.67 Å", "moved_from_there_Å": 0.32, "s_electrons_gained_in_r²SCAN": 0.08, "in_the_perfect_film_in_r²SCAN": {"C_Q_MHz": 23.2, "η": 0.48}, "C_Q_MHz": {"r²SCAN": 25.5, "LAK": 26.1, "HSE06": 26.3}, "η": {"r²SCAN": 0.29, "LAK": 0.35, "HSE06": 0.3}}], "other_atoms_within_4_Å": {"columns": "the atom (and its neighbours), its distance from the defect in Å, C_Q in MHz in the perfect film in r²SCAN, the same here in r²SCAN, LAK and HSE06, and η here in r²SCAN", "rows": ["O 81 (InGa2) 1.73 -4.57 -4.43 -4.16 -4.57 0.41", "Ga 43 (5 O, was 4 O) 2.60 -17.5 -17.1 -17.4 -17.8 0.64", "Ga 39 (4 O) 2.74 14.5 14.7 14.8 15.5 0.38", "Zn 56 (4 O) 2.76 -23.7 -24.8 -25.1 -26.0 0.51", "O 154 (In2Ga) 2.87 5.01 4.91 4.56 5.14 0.47", "In 8 (5 O) 2.90 191 193 192 206 0.68", "O 118 (In2Zn2) 2.96 2.30 2.35 2.27 2.36 0.75", "In 17 (5 O, was 4 O) 2.98 -188 -174 -170 -183 0.55", "O 116 (In2Ga) 3.05 4.78 4.85 4.59 5.02 0.22", "O 87 (In2Ga) 3.12 4.20 3.69 3.36 3.95 0.65", "In 7 (6 O, was 5 O) 3.25 130 174 173 181 0.81", "O 137 (Ga2Zn) 3.30 4.76 5.28 4.92 5.49 0.40", "O 112 (InGaZn2) 3.31 -3.06 -3.21 -2.96 -3.42 0.08", "O 164 (InGaZn2) 3.33 4.08 2.43 2.34 2.49 0.91", "O 113 (In2Zn2) 3.43 1.47 1.90 1.75 2.02 0.22", "O 129 (In2Zn) 3.54 4.54 3.73 3.48 3.79 0.49", "Zn 66 (4 O) 3.75 45.3 45.3 46.0 45.5 0.65", "O 130 (InGaZn) 3.83 4.93 4.87 4.42 5.10 0.32"]}, "run_times": ["r²SCAN ground state, with core levels and field gradients, in VASP, 2 runs (168 to 169 atoms): 692 to 847 s each on 16 vCPUs (AMD EPYC, Intel Xeon).", "LAK ground state, with core levels and field gradients, in VASP (169 atoms): 965 s on 16 vCPUs (AMD EPYC).", "HSE06 ground state, with core levels and field gradients, in VASP (169 atoms): 3,163 s on 16 vCPUs (Intel Xeon)."]}